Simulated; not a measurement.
{"formula": "Ba2Au3InAl4", "space_group": "P-4m2", "property": "electric field gradients and quadrupole couplings", "method": {"name": "r²SCAN", "program": "dft", "known_error": "These runs use's own PAW data, which differ from the ground state's."}, "notes": ["The gradients are for atoms at rest. Vzz is the tensor's principal value of largest size. A coupling is the size of eQVzz/h, for the isotope's tabulated quadrupole moment Q (Stone, IAEA, INDC(NDS)-0833, 2021). A site's number counts its element's sites in the structure's order.", "Spin–orbit coupling is left out, which can move the gradients at and beside Au and In. In our tests it moved some heavy elements' by next to nothing, and Bi's in Bi₂Se₃ by over half.", "At Ba, In, Al1, Al2 and Al3, a coarser mesh of k-points may change the gradient by up to a quarter, or by 0.04 × 10²¹ V/m² where it is small."], "caution": "Some of these results are doubtful; see the notes after them.", "values": {"sites": {"Ba": {"Vzz_1e21_V_per_m2": 4.37, "asymmetry": 0.45, "isotope": "137Ba", "quadrupole_coupling_size_MHz": 25.0, "highest_NQR_line_MHz": 12.9}, "Au1": {"Vzz_1e21_V_per_m2": -5.25, "asymmetry": 0.0, "Vzz_axis": "along c", "isotope": "197Au", "quadrupole_coupling_size_MHz": 69.4, "highest_NQR_line_MHz": 34.7}, "Au2": {"Vzz_1e21_V_per_m2": 1.23, "asymmetry": 0.91, "Vzz_axis": "at right angles to c", "isotope": "197Au", "quadrupole_coupling_size_MHz": 16.3, "highest_NQR_line_MHz": 9.23}, "In": {"Vzz_1e21_V_per_m2": -12.7, "asymmetry": 0.0, "isotope": "115In", "quadrupole_coupling_size_MHz": 237, "highest_NQR_line_MHz": 39.4}, "Al1": {"Vzz_1e21_V_per_m2": -0.11, "asymmetry": 0.0, "isotope": "27Al", "quadrupole_coupling_size_MHz": 0.382, "highest_NQR_line_MHz": 0.114}, "Al2": {"Vzz_1e21_V_per_m2": 0.14, "asymmetry": 0.0, "isotope": "27Al", "quadrupole_coupling_size_MHz": 0.482, "highest_NQR_line_MHz": 0.144}, "Al3": {"Vzz_1e21_V_per_m2": 0.64, "asymmetry": 0.35, "isotope": "27Al", "quadrupole_coupling_size_MHz": 2.27, "highest_NQR_line_MHz": 0.666}}}, "structure": {"cell": {"a": 4.609, "c": 11.003}, "sites": [["Ba", "2g", 0, 0.5, 0.2539], ["Au", "1a", 0, 0, 0], ["Au", "2g", 0, 0.5, 0.6188], ["In", "1b", 0.5, 0.5, 0], ["Al", "1c", 0.5, 0.5, 0.5], ["Al", "1d", 0, 0, 0.5], ["Al", "2g", 0, 0.5, 0.8588]], "relaxed_in": "r²SCAN", "starting_structure": "a calculated one from the Alexandria database"}, "ground_state": {"method": "r²SCAN", "program": "dft", "energy_above_hull_meV_per_atom": 54, "magnetic_order": "none"}, "notes_on_the_results": {"notes": ["By Löwdin's projections in the DFT code, Au1's d orbitals hold 9.62 electrons, and dxy + dx²−y² − (dxz + dyz)/2 − dz² is +0.01, with z along the axis of Vzz; Au2's d orbitals hold 9.56 electrons, and dxy + dx²−y² − (dxz + dyz)/2 − dz² is +0.01, with z along the axis of Vzz. These counts move charge from anions to cations, so they compare only between sites with like neighbours, and to about 0.03 electron. A positive imbalance makes Vzz more positive, but uneven p orbitals, which aren't counted, often outweigh it.", "The gradient at Au1 and Au2 is less sure than the known error says. Those of linear gold(I) were 11 to 38% too small, and those of square-planar gold(III) up to 1.9 mm/s off, most of all where the measured one is near zero.", "Where the asymmetry is near 1, Vzz's sign and axis say little."]}, "run_times": {"this_property": ["r²SCAN single point with electric field gradients (10 atoms, 1,620 k-points): 95 s on 4 vCPUs (Intel Xeon).", "r²SCAN single point with electric field gradients on a coarser k-mesh as a check (10 atoms, 784 k-points): 81 s on 4 vCPUs (Intel Xeon).", "r²SCAN single point (10 atoms, 384 k-points): 42 s on 4 vCPUs (Intel Xeon).", "Together these used 15 vCPU-minutes."]}}